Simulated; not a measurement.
{"formula": "Y2Si2O7", "space_group": "P2_1/m", "property": "shifts of the vibrations at Γ with pressure", "method": {"name": "harmonic modes at Γ, from force constants by perturbation theory in r²SCAN, in cells with 2% less and more volume, with the shape and atoms relaxed", "program": "The DFT code, with our own scripts for the modes and their slopes", "known_error": "In our tests on 14 insulators without moments, half of 62 measured slopes, all under 10 cm⁻¹ per GPa, were met within 0.4, and nine in ten within 1.1."}, "notes": ["A Grüneisen parameter is −d ln ν/d ln V, and a slope is that times the frequency over the bulk modulus, both at zero pressure and 0 K.", "In our tests, two codes' Grüneisen parameters differed by up to 0.15 for lines above 170 cm⁻¹, and mostly by up to 0.4 for those from 90 to 150, and none under 90 was compared. For a line near 90 cm⁻¹ that pressure softens fast, they were −5.9 and −4.4.", "Polar modes are taken at their transverse frequencies.", "The cell's angles change too, so the axes' changes needn't add up to the volume's.", "Wavevectors q are in the reciprocal axes of the conventional cell.", "The remaining notes are on the crystal's structure and ground state.", "The gap in r²SCAN is typically 20 to 30% too narrow, by our tests."], "caution": "Some of these results are doubtful; see the notes after them.", "structure": {"cell": {"a": 5.061, "b": 8.052, "c": 7.369, "beta": 106.94}, "sites": [["Y", "2a", 0, 0, 0], ["Y", "2d", 0.5, 0, 0.5], ["Si", "2e", 0.0246, 0.25, 0.6057], ["Si", "2e", 0.6011, 0.25, 0.1829], ["O", "2e", 0.3154, 0.25, 0.5568], ["O", "2e", 0.758, 0.25, 0.414], ["O", "2e", 0.819, 0.25, 0.0611], ["O", "4f", 0.0361, 0.58, 0.2982], ["O", "4f", 0.4223, 0.0822, 0.1703]], "relaxed_in": "r²SCAN", "starting_structure": "a calculated one from the Materials Project"}, "values": {"highest_mode_slope_cm-1_per_GPa": 7.2, "highest_mode_gruneisen_parameter": 0.83, "least_gruneisen_parameter_of_modes_from_50_cm-1": -1.9, "modes": [{"frequency_cm-1": 54, "symmetry": "Au", "allowed_in": "infrared", "gruneisen_parameter": 4.0, "slope_cm-1_per_GPa": 1.7, "kinetic_energy_and_motion": "O 54%, Y 46%; stretches Y–O"}, {"frequency_cm-1": 87, "symmetry": "Au", "allowed_in": "infrared", "gruneisen_parameter": -1.9, "slope_cm-1_per_GPa": -1.4, "kinetic_energy_and_motion": "Y 64%, O 29%"}, {"frequency_cm-1": 103, "symmetry": "Au", "allowed_in": "infrared", "gruneisen_parameter": 1.2, "slope_cm-1_per_GPa": 1.0, "kinetic_energy_and_motion": "Y 88%"}, {"frequency_cm-1": 116, "symmetry": "Bu", "allowed_in": "infrared", "gruneisen_parameter": 0.9, "slope_cm-1_per_GPa": 0.8, "kinetic_energy_and_motion": "Y 78%, O 18%"}, {"frequency_cm-1": 120, "symmetry": "Au", "allowed_in": "infrared", "gruneisen_parameter": 1.7, "slope_cm-1_per_GPa": 1.6, "kinetic_energy_and_motion": "Y 84%, O 16%"}, {"frequency_cm-1": 143, "symmetry": "Au", "allowed_in": "infrared", "gruneisen_parameter": 2.0, "slope_cm-1_per_GPa": 2.2, "kinetic_energy_and_motion": "O 52%, Y 43%"}, {"frequency_cm-1": 147, "symmetry": "Bu", "allowed_in": "infrared", "gruneisen_parameter": 2.0, "slope_cm-1_per_GPa": 2.4, "kinetic_energy_and_motion": "Y 73%, O 18%; stretches Y–O"}, {"frequency_cm-1": 157, "symmetry": "Au", "allowed_in": "infrared", "gruneisen_parameter": 0.6, "slope_cm-1_per_GPa": 0.8, "kinetic_energy_and_motion": "O 56%, Y 44%"}, {"frequency_cm-1": 158, "symmetry": "Bu", "allowed_in": "infrared", "gruneisen_parameter": 0.9, "slope_cm-1_per_GPa": 1.1, "kinetic_energy_and_motion": "O 48%, Y 39%; stretches Y–O"}, {"frequency_cm-1": 169, "symmetry": "Bg", "allowed_in": "Raman", "gruneisen_parameter": 0.4, "slope_cm-1_per_GPa": 0.5, "kinetic_energy_and_motion": "O 74%, Si 26%; shifts Si₂O₇ groups"}, {"frequency_cm-1": 171, "symmetry": "Ag", "allowed_in": "Raman", "gruneisen_parameter": 0.92, "slope_cm-1_per_GPa": 1.2, "kinetic_energy_and_motion": "O 79%, Si 21%"}, {"frequency_cm-1": 179, "symmetry": "Bg", "allowed_in": "Raman", "gruneisen_parameter": 0.86, "slope_cm-1_per_GPa": 1.2, "kinetic_energy_and_motion": "O 78%, Si 22%; turns Si₂O₇ groups"}, {"frequency_cm-1": 187, "symmetry": "Bu", "allowed_in": "infrared", "gruneisen_parameter": 0.13, "slope_cm-1_per_GPa": 0.2, "kinetic_energy_and_motion": "O 53%, Y 44%"}, {"frequency_cm-1": 192, "symmetry": "Au", "allowed_in": "infrared", "gruneisen_parameter": 1.79, "slope_cm-1_per_GPa": 2.7, "kinetic_energy_and_motion": "Y 52%, O 39%"}, {"frequency_cm-1": 196, "symmetry": "Ag", "allowed_in": "Raman", "gruneisen_parameter": 0.34, "slope_cm-1_per_GPa": 0.5, "kinetic_energy_and_motion": "O 74%, Si 26%; shifts Si₂O₇ groups"}, {"frequency_cm-1": 197, "symmetry": "Au", "allowed_in": "infrared", "gruneisen_parameter": 1.38, "slope_cm-1_per_GPa": 2.2, "kinetic_energy_and_motion": "Y 74%, O 17%"}, {"frequency_cm-1": 204, "symmetry": "Bg", "allowed_in": "Raman", "gruneisen_parameter": 2.2, "slope_cm-1_per_GPa": 3.6, "kinetic_energy_and_motion": "O 99%; bends Si₂O₇ groups"}, {"frequency_cm-1": 209, "symmetry": "Ag", "allowed_in": "Raman", "gruneisen_parameter": -0.24, "slope_cm-1_per_GPa": -0.4, "kinetic_energy_and_motion": "O 87%"}, {"frequency_cm-1": 229, "symmetry": "Bu", "allowed_in": "infrared", "gruneisen_parameter": 0.63, "slope_cm-1_per_GPa": 1.1, "kinetic_energy_and_motion": "Y 52%, O 41%"}, {"frequency_cm-1": 236, "symmetry": "Bu", "allowed_in": "infrared", "gruneisen_parameter": 0.27, "slope_cm-1_per_GPa": 0.5, "kinetic_energy_and_motion": "O 78%, Y 16%; turns Si₂O₇ groups"}, {"frequency_cm-1": 253, "symmetry": "Bu", "allowed_in": "infrared", "gruneisen_parameter": 1.67, "slope_cm-1_per_GPa": 3.4, "kinetic_energy_and_motion": "Y 92%"}, {"frequency_cm-1": 254, "symmetry": "Ag", "allowed_in": "Raman", "gruneisen_parameter": 1.2, "slope_cm-1_per_GPa": 2.4, "kinetic_energy_and_motion": "O 74%, Si 26%; shifts Si₂O₇ groups"}, {"frequency_cm-1": 255, "symmetry": "Bu", "allowed_in": "infrared", "gruneisen_parameter": 0.53, "slope_cm-1_per_GPa": 1.1, "kinetic_energy_and_motion": "Y 63%, O 33%"}, {"frequency_cm-1": 256, "symmetry": "Au", "allowed_in": "infrared", "gruneisen_parameter": 2.57, "slope_cm-1_per_GPa": 5.2, "kinetic_energy_and_motion": "O 70%, Y 25%; stretches Y–O"}, {"frequency_cm-1": 262, "symmetry": "Bg", "allowed_in": "Raman", "gruneisen_parameter": 1.35, "slope_cm-1_per_GPa": 2.8, "kinetic_energy_and_motion": "O 97%; bends Si₂O₇ groups"}, {"frequency_cm-1": 266, "symmetry": "Au", "allowed_in": "infrared", "gruneisen_parameter": 1.76, "slope_cm-1_per_GPa": 3.7, "kinetic_energy_and_motion": "O 86%; bends Si₂O₇ groups"}, {"frequency_cm-1": 326, "symmetry": "Ag", "allowed_in": "Raman", "gruneisen_parameter": 0.48, "slope_cm-1_per_GPa": 1.2, "kinetic_energy_and_motion": "O 84%, Si 16%; bends Si₂O₇ groups"}, {"frequency_cm-1": 332, "symmetry": "Bu", "allowed_in": "infrared", "gruneisen_parameter": 0.84, "slope_cm-1_per_GPa": 2.2, "kinetic_energy_and_motion": "O 80%; bends Si₂O₇ groups"}, {"frequency_cm-1": 361, "symmetry": "Bu", "allowed_in": "infrared", "gruneisen_parameter": 0.37, "slope_cm-1_per_GPa": 1.1, "kinetic_energy_and_motion": "O 81%; bends Si₂O₇ groups"}, {"frequency_cm-1": 362, "symmetry": "Bg", "allowed_in": "Raman", "gruneisen_parameter": 1.39, "slope_cm-1_per_GPa": 4.0, "kinetic_energy_and_motion": "O 85%, Si 15%; turns Si₂O₇ groups"}, {"frequency_cm-1": 363, "symmetry": "Ag", "allowed_in": "Raman", "gruneisen_parameter": 0.16, "slope_cm-1_per_GPa": 0.5, "kinetic_energy_and_motion": "O 91%; bends Si₂O₇ groups"}, {"frequency_cm-1": 370, "symmetry": "Bu", "allowed_in": "infrared", "gruneisen_parameter": 1.11, "slope_cm-1_per_GPa": 3.3, "kinetic_energy_and_motion": "O 87%; bends Si₂O₇ groups"}, {"frequency_cm-1": 381, "symmetry": "Au", "allowed_in": "infrared", "gruneisen_parameter": 2.1, "slope_cm-1_per_GPa": 6.3, "kinetic_energy_and_motion": "O 85%; bends Si₂O₇ groups"}, {"frequency_cm-1": 418, "symmetry": "Bg", "allowed_in": "Raman", "gruneisen_parameter": 1.96, "slope_cm-1_per_GPa": 6.5, "kinetic_energy_and_motion": "O 91%; bends Si₂O₇ groups"}, {"frequency_cm-1": 422, "symmetry": "Au", "allowed_in": "infrared", "gruneisen_parameter": 1.73, "slope_cm-1_per_GPa": 5.8, "kinetic_energy_and_motion": "O 98%; bends Si₂O₇ groups"}, {"frequency_cm-1": 423, "symmetry": "Bu", "allowed_in": "infrared", "gruneisen_parameter": -0.14, "slope_cm-1_per_GPa": -0.5, "kinetic_energy_and_motion": "O 64%, Si 33%; bends Si₂O₇ groups"}, {"frequency_cm-1": 428, "symmetry": "Ag", "allowed_in": "Raman", "gruneisen_parameter": 0.56, "slope_cm-1_per_GPa": 1.9, "kinetic_energy_and_motion": "O 83%, Si 17%; bends Si₂O₇ groups"}, {"frequency_cm-1": 434, "symmetry": "Ag", "allowed_in": "Raman", "gruneisen_parameter": 0.4, "slope_cm-1_per_GPa": 1.4, "kinetic_energy_and_motion": "O 78%, Si 22%; bends Si₂O₇ groups"}, {"frequency_cm-1": 468, "symmetry": "Bg", "allowed_in": "Raman", "gruneisen_parameter": 1.42, "slope_cm-1_per_GPa": 5.3, "kinetic_energy_and_motion": "O 90%; bends Si₂O₇ groups"}, {"frequency_cm-1": 486, "symmetry": "Bu", "allowed_in": "infrared", "gruneisen_parameter": 0.32, "slope_cm-1_per_GPa": 1.2, "kinetic_energy_and_motion": "O 57%, Si 39%; bends Si₂O₇ groups"}, {"frequency_cm-1": 492, "symmetry": "Ag", "allowed_in": "Raman", "gruneisen_parameter": 0.35, "slope_cm-1_per_GPa": 1.4, "kinetic_energy_and_motion": "O 63%, Si 37%; bends Si₂O₇ groups"}, {"frequency_cm-1": 499, "symmetry": "Bu", "allowed_in": "infrared", "gruneisen_parameter": 0.07, "slope_cm-1_per_GPa": 0.3, "kinetic_energy_and_motion": "O 64%, Si 33%; bends Si₂O₇ groups"}, {"frequency_cm-1": 501, "symmetry": "Ag", "allowed_in": "Raman", "gruneisen_parameter": 0.07, "slope_cm-1_per_GPa": 0.3, "kinetic_energy_and_motion": "O 67%, Si 33%; bends Si₂O₇ groups"}, {"frequency_cm-1": 526, "symmetry": "Au", "allowed_in": "infrared", "gruneisen_parameter": 0.74, "slope_cm-1_per_GPa": 3.1, "kinetic_energy_and_motion": "O 67%, Si 28%; bends Si₂O₇ groups"}, {"frequency_cm-1": 542, "symmetry": "Bg", "allowed_in": "Raman", "gruneisen_parameter": 1.12, "slope_cm-1_per_GPa": 4.8, "kinetic_energy_and_motion": "O 83%, Si 17%; bends Si₂O₇ groups"}, {"frequency_cm-1": 545, "symmetry": "Au", "allowed_in": "infrared", "gruneisen_parameter": 0.64, "slope_cm-1_per_GPa": 2.8, "kinetic_energy_and_motion": "O 71%, Si 26%; bends Si₂O₇ groups"}, {"frequency_cm-1": 616, "symmetry": "Bg", "allowed_in": "Raman", "gruneisen_parameter": 0.79, "slope_cm-1_per_GPa": 3.9, "kinetic_energy_and_motion": "O 86%; bends Si₂O₇ groups"}, {"frequency_cm-1": 649, "symmetry": "Bu", "allowed_in": "infrared", "gruneisen_parameter": 0.46, "slope_cm-1_per_GPa": 2.4, "kinetic_energy_and_motion": "Si 63%, O 36%; stretches Si–O symmetrically"}, {"frequency_cm-1": 658, "symmetry": "Ag", "allowed_in": "Raman", "gruneisen_parameter": 0.46, "slope_cm-1_per_GPa": 2.4, "kinetic_energy_and_motion": "Si 58%, O 42%; stretches Si–O symmetrically"}, {"frequency_cm-1": 859, "symmetry": "Ag", "allowed_in": "Raman", "gruneisen_parameter": 0.67, "slope_cm-1_per_GPa": 4.6, "kinetic_energy_and_motion": "O 89%; stretches Si–O"}, {"frequency_cm-1": 861, "symmetry": "Bu", "allowed_in": "infrared", "gruneisen_parameter": 0.67, "slope_cm-1_per_GPa": 4.6, "kinetic_energy_and_motion": "O 89%; stretches Si–O"}, {"frequency_cm-1": 909, "symmetry": "Bu", "allowed_in": "infrared", "gruneisen_parameter": 0.63, "slope_cm-1_per_GPa": 4.6, "kinetic_energy_and_motion": "O 79%, Si 20%; stretches Si–O symmetrically"}, {"frequency_cm-1": 927, "symmetry": "Ag", "allowed_in": "Raman", "gruneisen_parameter": 0.64, "slope_cm-1_per_GPa": 4.7, "kinetic_energy_and_motion": "O 79%, Si 21%; stretches Si–O"}, {"frequency_cm-1": 954, "symmetry": "Au", "allowed_in": "infrared", "gruneisen_parameter": 0.7, "slope_cm-1_per_GPa": 5.3, "kinetic_energy_and_motion": "O 58%, Si 42%; stretches Si–O antisymmetrically"}, {"frequency_cm-1": 965, "symmetry": "Bu", "allowed_in": "infrared", "gruneisen_parameter": 0.58, "slope_cm-1_per_GPa": 4.5, "kinetic_energy_and_motion": "O 56%, Si 44%; stretches Si–O antisymmetrically"}, {"frequency_cm-1": 967, "symmetry": "Bu", "allowed_in": "infrared", "gruneisen_parameter": 0.52, "slope_cm-1_per_GPa": 4.0, "kinetic_energy_and_motion": "O 59%, Si 41%; stretches Si–O antisymmetrically"}, {"frequency_cm-1": 967, "symmetry": "Ag", "allowed_in": "Raman", "gruneisen_parameter": 0.61, "slope_cm-1_per_GPa": 4.7, "kinetic_energy_and_motion": "O 57%, Si 43%; stretches Si–O antisymmetrically"}, {"frequency_cm-1": 972, "symmetry": "Bg", "allowed_in": "Raman", "gruneisen_parameter": 0.69, "slope_cm-1_per_GPa": 5.4, "kinetic_energy_and_motion": "O 58%, Si 42%; stretches Si–O antisymmetrically"}, {"frequency_cm-1": 980, "symmetry": "Ag", "allowed_in": "Raman", "gruneisen_parameter": 0.55, "slope_cm-1_per_GPa": 4.3, "kinetic_energy_and_motion": "O 65%, Si 35%; stretches Si–O antisymmetrically"}, {"frequency_cm-1": 991, "symmetry": "Au", "allowed_in": "infrared", "gruneisen_parameter": 0.64, "slope_cm-1_per_GPa": 5.0, "kinetic_energy_and_motion": "O 59%, Si 41%; stretches Si–O antisymmetrically"}, {"frequency_cm-1": 1063, "symmetry": "Bg", "allowed_in": "Raman", "gruneisen_parameter": 0.61, "slope_cm-1_per_GPa": 5.2, "kinetic_energy_and_motion": "O 58%, Si 42%; stretches Si–O antisymmetrically"}, {"frequency_cm-1": 1081, "symmetry": "Bu", "allowed_in": "infrared", "gruneisen_parameter": 0.84, "slope_cm-1_per_GPa": 7.2, "kinetic_energy_and_motion": "O 87%; stretches Si–O antisymmetrically"}, {"frequency_cm-1": 1082, "symmetry": "Ag", "allowed_in": "Raman", "gruneisen_parameter": 0.83, "slope_cm-1_per_GPa": 7.2, "kinetic_energy_and_motion": "O 86%; stretches Si–O antisymmetrically"}], "bulk_modulus_GPa": 126, "percent_change_of_axes_for_1_percent_of_volume": {"a": 0.35, "b": 0.32, "c": 0.35}}, "measured": ["Measured on Y2Si2O7 (γ, P21/c): bulk modulus 112 GPa (ceramic)."], "ground_state": {"method": "r²SCAN", "program": "dft", "energy_above_hull_meV_per_atom": 33, "magnetic_order": "none"}, "notes_on_the_results": {"notes": ["Its harmonic spectrum, by frozen waves, has a mode of 29i cm⁻¹ at q = (1/2, 0, 1/2), so the crystal may distort at 0 K, and all of this is for the undistorted structure.", "The remaining notes are on the crystal's structure and ground state.", "The crystal lies 33 meV per atom above another structure of this formula, a measured one (COD 2013549) in space group C2/m."]}, "run_times": {"this_property": ["r²SCAN relaxation in a fixed cell, 7 runs (22 atoms, 144 k-points): from 13 s (2 steps) to 23 s (5 steps) on 16 vCPUs (AMD EPYC), summing to 2.1 min.", "r²SCAN DFPT Γ-point phonons with their ground state, 3 runs (22 atoms, 36 k-points): 38 to 43 s each on 16 vCPUs (AMD EPYC), summing to 2.0 min.", "Together these used 65 vCPU-minutes."]}}